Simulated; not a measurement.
{"formula": "Fe3CrSb2(PO4)6", "space_group": "R3", "property": "electric field gradients and quadrupole couplings", "method": {"name": "r²SCAN+U (U = 2.5 eV on Fe and 1 eV on Cr)", "program": "dft", "known_error": "In our tests on 74 crystals, none a known magnet or with a U, 83 quadrupole couplings lay typically 10% from the measured ones, but small ones can be far off, and in four salts with nearly degenerate d orbitals Fe's Mössbauer splittings were mostly 1.6 to 3 times too large."}, "notes": ["The gradients are for atoms at rest. Vzz is the tensor's principal value of largest size. A coupling is the size of eQVzz/h, for the isotope's tabulated quadrupole moment Q (Stone, IAEA, INDC(NDS)-0833, 2021). A site's number counts its element's sites in the structure's order.", "Spin–orbit coupling is left out, which can move the gradients at and beside Sb. In our tests it moved some heavy elements' by next to nothing, and Bi's in Bi₂Se₃ by over half.", "The gradients are those of the magnetic state, whose order, uneven filling of the orbitals or slight distortion can give a site a gradient or an asymmetry that the structure's symmetry forbids. Where it makes a site's atoms differ, the largest is given. An NQR line leaves out the hyperfine field of that order, which would split it.", "The remaining notes are on the crystal's structure and ground state.", "In our tests on oxides, the gap in r²SCAN with a U missed measured ones by 0.5 eV on average, and was about as often too wide as too narrow.", "r²SCAN+U can choose the wrong magnetic order, or give one to a crystal that really has none."], "caution": "Some of these results are doubtful; see the notes after them.", "values": {"sites": {"Fe1": {"Vzz_1e21_V_per_m2": 4.37, "asymmetry": 0.0}, "Fe2": {"Vzz_1e21_V_per_m2": -0.107, "asymmetry": 0.0}, "Fe3": {"Vzz_1e21_V_per_m2": 3.95, "asymmetry": 0.0}, "Cr": {"Vzz_1e21_V_per_m2": 0.134, "asymmetry": 0.0, "isotope": "53Cr", "quadrupole_coupling_size_MHz": 0.488, "highest_NQR_line_MHz": 0.244}, "Sb1": {"Vzz_1e21_V_per_m2": -25.6, "asymmetry": 0.0, "Vzz_axis": "along c", "isotope": "121Sb", "quadrupole_coupling_size_MHz": 336, "highest_NQR_line_MHz": 101}, "Sb2": {"Vzz_1e21_V_per_m2": -26.5, "asymmetry": 0.0, "Vzz_axis": "along c", "isotope": "121Sb", "quadrupole_coupling_size_MHz": 348, "highest_NQR_line_MHz": 105}, "P1": {"Vzz_1e21_V_per_m2": 3.61, "asymmetry": 0.45}, "P2": {"Vzz_1e21_V_per_m2": 3.81, "asymmetry": 0.44}, "O1": {"Vzz_1e21_V_per_m2": 9.56, "asymmetry": 0.26, "isotope": "17O", "quadrupole_coupling_size_MHz": 5.92, "highest_NQR_line_MHz": 1.75}, "O2": {"Vzz_1e21_V_per_m2": 9.52, "asymmetry": 0.27, "isotope": "17O", "quadrupole_coupling_size_MHz": 5.89, "highest_NQR_line_MHz": 1.74}, "O3": {"Vzz_1e21_V_per_m2": 9.2, "asymmetry": 0.47, "isotope": "17O", "quadrupole_coupling_size_MHz": 5.7, "highest_NQR_line_MHz": 1.64}, "O4": {"Vzz_1e21_V_per_m2": 9.65, "asymmetry": 0.48, "isotope": "17O", "quadrupole_coupling_size_MHz": 5.98, "highest_NQR_line_MHz": 1.72}, "O5": {"Vzz_1e21_V_per_m2": 10.2, "asymmetry": 0.16, "isotope": "17O", "quadrupole_coupling_size_MHz": 6.3, "highest_NQR_line_MHz": 1.88}, "O6": {"Vzz_1e21_V_per_m2": 10.6, "asymmetry": 0.18, "isotope": "17O", "quadrupole_coupling_size_MHz": 6.57, "highest_NQR_line_MHz": 1.96}, "O7": {"Vzz_1e21_V_per_m2": 10.3, "asymmetry": 0.97, "isotope": "17O", "quadrupole_coupling_size_MHz": 6.36, "highest_NQR_line_MHz": 1.69}, "O8": {"Vzz_1e21_V_per_m2": 10.1, "asymmetry": 0.99, "isotope": "17O", "quadrupole_coupling_size_MHz": 6.26, "highest_NQR_line_MHz": 1.66}}}, "structure": {"cell": {"a": 8.57, "c": 22.176}, "sites": [["Fe", "3a", 0, 0, 0], ["Fe", "3a", 0, 0, 0.1973], ["Fe", "3a", 0, 0, 0.4995], ["Cr", "3a", 0, 0, 0.6984], ["Sb", "3a", 0, 0, 0.3611], ["Sb", "3a", 0, 0, 0.8624], ["P", "9b", 0.0414, 0.6676, 0.7594], ["P", "9b", 0.0436, 0.3768, 0.2603], ["O", "9b", 0.0264, 0.2101, 0.5357], ["O", "9b", 0.0277, 0.8161, 0.0353], ["O", "9b", 0.0149, 0.1872, 0.2569], ["O", "9b", 0.0161, 0.8305, 0.756], ["O", "9b", 0.1396, 0.6742, 0.8167], ["O", "9b", 0.1423, 0.4677, 0.3175], ["O", "9b", 0.1768, 0.4846, 0.5952], ["O", "9b", 0.1741, 0.6869, 0.0945]], "relaxed_in": "r²SCAN+U (U = 2.5 eV on Fe and 1 eV on Cr)", "starting_structure": "a calculated one from the Materials Project"}, "ground_state": {"method": "r²SCAN+U", "program": "dft", "energy_above_hull_meV_per_atom": 41, "magnetic_order": "ferrimagnetic", "kind_of_order_is_decided_in_this_method": false}, "notes_on_the_results": {"notes": ["By Löwdin's projections, Sb1's p orbital along the axis of Vzz holds 0.64 electrons, and the two across it 0.44 each on average; Sb2's p orbital along the axis of Vzz holds 0.65 electrons, and the two across it 0.44 each on average. These counts move charge from anions to cations, so they compare only between sites with like neighbours, and to about 0.03 electron. In our tests such counts followed large changes of a gradient, but not always those of about 10%.", "Where the asymmetry is near 1, Vzz's sign and axis say little.", "The remaining notes are on the crystal's structure and ground state.", "The magnetic order is undecided, since the lowest states are too close to rank with confidence."]}, "run_times": {"this_property": ["r²SCAN+U single point with electric field gradients (36 atoms, 108 k-points, spin-polarised): 76 s on 16 vCPUs (AMD EPYC).", "r²SCAN+U single point (36 atoms, 108 k-points, spin-polarised): 1.8 min on 16 vCPUs (AMD EPYC).", "Together these used 48 vCPU-minutes."]}}